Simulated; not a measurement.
{"formula": "Rb2NpSi3O9", "space_group": "P6_3/m", "property": "altermagnetism and spin splitting", "method": {"name": "r²SCAN+U (U = 1 eV on Np)", "program": "dft", "known_error": "Its classing of a given order agreed with a second analysis for all 137 antiferromagnets in our tests, and r²SCAN overstated the largest splitting by 40% in the one metal that we set against photoemission (Yang et al., arXiv:2405.12575)."}, "notes": ["These values belong to the calculated collinear order, which may well not be the real one, and another order would have others.", "In the calculated order, spins are opposed in all of the Np–Np pairs at 5.26 Å and in none at 7.23 Å. The real crystal's pattern can be another.", "The splittings leave out spin–orbit coupling, and are between each band and the same band of the other spin at its k-point. A mean splitting is over a mesh of 251 k-points that is skewed to keep off the planes where symmetry allows no splitting. Bands are paired in order of energy, which understates a splitting where they cross.", "The remaining notes are on the crystal's structure and ground state.", "The moments on neptunium are the spins alone, without the orbital moment, which opposes the spin and is usually as large or larger. The real moments on neptunium, and their order, may be quite different, or they may vanish.", "With spin–orbit coupling a gap in r²SCAN+U is usually too narrow, so it needn't be nearer the real one than the gap without.", "r²SCAN+U can choose the wrong magnetic order, or give one to a crystal that really has none."], "caution": "The crystal's structure or ground state is in some doubt; see the notes after the results.", "structure": {"cell": {"a": 7.226, "c": 10.529}, "sites": [["Rb", "4f", "1/3", "2/3", 0.0573], ["Np", "2b", 0, 0, 0], ["Si", "6h", 0.3966, 0.1328, 0.25], ["O", "6h", 0.4921, 0.3931, 0.25], ["O", "12i", 0.0293, 0.7603, 0.6207]], "relaxed_in": "r²SCAN+U (U = 1 eV on Np)", "starting_structure": "a guess, made by putting other elements into another crystal's structure, and relaxing or resizing it with learned potentials"}, "values": {"is_altermagnet": true, "largest_spin_moment_within_a_sphere_μB": 2.62, "wave_type": "g", "mean_splitting_in_the_top_1_eV_of_filled_states_eV": 0.001, "mean_splitting_in_the_bottom_1_eV_of_empty_states_eV": 0.0, "largest_splitting_in_those_filled_states_eV": 0.003, "is_clearly_below_other_sorts_of_order": false, "best_other_order_less_best_altermagnet_meV_per_magnetic_atom": 0.0}, "ground_state": {"method": "r²SCAN+U", "program": "dft", "energy_above_hull_meV_per_atom": 0, "magnetic_order": "antiferromagnetic", "kind_of_order_is_decided_in_this_method": false}, "notes_on_the_results": {"notes": ["It is an altermagnet, of g-wave type. No translation or inversion takes one spin's atoms to the other's, but a sixfold screw rotation does. So the two spins' bands are split, with a sign that changes across four surfaces through Γ. Of the orders that were searched, the best that isn't an altermagnet lies within 0.5 meV per Np of it, which is too close to rank. That compares the best order of each sort on the structure and k-points of the search's rougher runs, and so leaves out what each gains by relaxing. An order that alternates from cell to cell is no altermagnet. For each of the 3 distinct ways to double the cell, the one that is most like this order was also run, with no atom moved from this order's own relaxed structure. The lowest of those, which alternates across the (100) planes, lies within 0.5 meV per Np of it, which is too close to rank. The energy that is given for the best other order counts the lowest of the doubled cells too.", "The remaining notes are on the crystal's structure and ground state.", "The magnetic order is undecided, since the lowest states are too close to rank with confidence.", "The gap depends on the order: in r²SCAN+U and on the same k-points, another state, with a net moment of 3.0 μB per formula unit, has a gap that is 0.22 eV narrower."]}, "run_times": {"this_property": ["r²SCAN+U single point with band energies (30 atoms, 100 k-points, bands at 125 k-points, spin-polarised): 2.0 min on 16 vCPUs (Intel Xeon).", "r²SCAN+U single point, 4 runs (spin-polarised): from 62 s (30 atoms, 4×4×4 k-mesh) to 3.6 min (60 atoms, 32 k-points) on 16 vCPUs (Intel Xeon), summing to 8.7 min.", "Together these used 2.9 vCPU-hours."]}}